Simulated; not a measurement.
{"formula": "C16H24CoKO10", "space_group": "R3", "property": "Bader charges", "method": {"name": "r²SCAN+rVV10, with Bader's analysis of the density", "program": "our DFT code", "known_error": "In our tests on over 100 crystals, our DFT code's and VASP's mean charges of an element differed by 0.01 e in the median, and by about 0.3 e at most, in perchlorates, where our DFT code's match a calculation with all the electrons."}, "notes": ["Sites are numbered by element in the order of the structure's list, and are given only where an element's atoms differ by 0.05 e or more.", "A Bader charge is not an oxidation state: in a salt it's usually smaller, and in an alloy it also counts how the atoms share the space.", "Our own script averages the atoms' charges, and gives any maximum of the density on a bond between two like atoms of a non-metal or metalloid to those atoms.", "The remaining notes are on the crystal's structure and ground state.", "In a crystal of molecules, the gap in r²SCAN+rVV10 was typically 35 to 45% narrower than by G₀W₀ in our tests."], "values": {"mean_charges_e": {"K": 0.89, "Co": 0.58, "H": 0.03, "C": 0.59, "O": -1.18}, "charges_of_unlike_sites_e": {"C1": 0.9, "C2": 0.51, "C3": 0.5, "C4": 0.86, "C5": 0.5, "C6": 0.5, "O1": -1.25, "O2": -1.13, "O3": -1.26, "O4": -1.13}, "mean_basin_volumes_Å3": {"K": 20.9, "Co": 13.8, "H": 6.5, "C": 8.8, "O": 16.0}}, "structure": {"cell": {"a": 13.643, "c": 9.674}, "sites": [["K", "3a", 0, 0, 0.009], ["Co", "3a", 0, 0, 0.4154], ["H", "9b", 0.0143, 0.6571, 0.2643], ["H", "9b", 0.0006, 0.7625, 0.8133], ["H", "9b", 0.0257, 0.3485, 0.9976], ["H", "9b", 0.0126, 0.5474, 0.759], ["H", "9b", 0.0596, 0.5083, 0.3247], ["H", "9b", 0.0865, 0.4163, 0.7957], ["H", "9b", 0.1407, 0.3609, 0.5101], ["H", "9b", 0.1759, 0.788, 0.9308], ["C", "3a", 0, 0, 0.596], ["C", "9b", 0.0022, 0.7424, 0.923], ["C", "9b", 0.0265, 0.5474, 0.6474], ["C", "9b", 0.063, 0.9237, 0.3579], ["C", "9b", 0.0743, 0.405, 0.6836], ["C", "9b", 0.146, 0.361, 0.6231], ["O", "3a", 0, 0, 0.7159], ["O", "9b", 0.0717, 0.2277, 0.9534], ["O", "9b", 0.101, 0.5618, 0.9864], ["O", "9b", 0.1723, 0.7398, 0.6653]], "relaxed_in": "r²SCAN+rVV10", "starting_structure": "a measured one from the Crystallography Open Database"}, "ground_state": {"method": "r²SCAN+rVV10", "program": "our DFT code", "energy_above_hull_meV_per_atom": 235, "magnetic_order": "none"}, "notes_on_the_results": {"notes": ["The basins leave out 5% of the cell, where the density is under 0.001 electrons per bohr³."]}, "run_times": {"this_property": ["Our DFT code, r²SCAN+rVV10 single point with Bader charges (52 atoms, 100 k-points): 26 s on 16 vCPUs (AMD EPYC)."]}}